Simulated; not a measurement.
{"formula": "Y8PtAg2", "space_group": "C2/m", "property": "electric field gradients and quadrupole couplings", "method": {"name": "r²SCAN", "program": "our DFT code", "known_error": "In our tests on 74 crystals, none a known magnet or with a U, 83 quadrupole couplings lay typically 10% from the measured ones, but small ones can be far off, and in four salts with nearly degenerate d orbitals Fe's Mössbauer splittings were mostly 1.6 to 3 times too large."}, "notes": ["The gradients are for atoms at rest. Vzz is the tensor's principal value of largest size. A site's number counts its element's sites in the structure's order. The gradients are calculated with harder PAW data than usual, which can change the gradients at elements other than Pt by about a tenth.", "Spin–orbit coupling is left out, which can move the gradients at and beside Pt. In our tests it moved some heavy elements' by next to nothing, and Bi's in Bi₂Se₃ by over half.", "The gradient at Pt is what is left of large parts that cancel. In our repeats of gradients over 0.3 × 10²¹ V/m² that passed our other checks, our DFT code's and VASP's sizes differed by over a quarter at 3 of 36 sites of Pd and 12 of 55 of Pt.", "The gradients are those of the magnetic state, whose order, uneven filling of the orbitals or slight distortion can give a site a gradient or an asymmetry that the structure's symmetry forbids. Where it makes a site's atoms differ, the largest is given."], "caution": "Some of these results are doubtful; see the notes after them.", "structure": {"cell": {"a": 17.7, "b": 5.223, "c": 6.837, "beta": 106.82}, "sites": [["Y", "4i", 0.0891, 0, 0.4352], ["Y", "4i", 0.1623, 0, 0.9738], ["Y", "4i", 0.2977, 0, 0.6792], ["Y", "4i", 0.4707, 0, 0.2113], ["Pt", "2a", 0, 0, 0], ["Ag", "4i", 0.3161, 0, 0.2759]], "relaxed_in": "r²SCAN", "starting_structure": "a calculated one from the Alexandria database"}, "values": {"sites": {"Y1": {"Vzz_1e21_V_per_m2": -4.99, "asymmetry": 0.03}, "Y2": {"Vzz_1e21_V_per_m2": -5.04, "asymmetry": 0.04}, "Y3": {"Vzz_1e21_V_per_m2": -1.73, "asymmetry": 0.07}, "Y4": {"Vzz_1e21_V_per_m2": 3.27, "asymmetry": 0.31}, "Ag": {"Vzz_1e21_V_per_m2": -10.3, "asymmetry": 0.59}}}, "ground_state": {"method": "r²SCAN", "program": "our DFT code", "energy_above_hull_meV_per_atom": 55, "magnetic_order": "ferromagnetic", "kind_of_order_is_decided_in_this_method": false}, "notes_on_the_results": {"notes": ["By Löwdin's projections, Pt's d orbitals hold 8.96 electrons, and dxy + dx²−y² − (dxz + dyz)/2 − dz² is −0.04, with z along the axis of Vzz. These counts move charge from anions to cations, so they compare only between sites with like neighbours, and to about 0.03 electron. A positive imbalance makes Vzz more positive, but uneven p orbitals, which aren't counted, often outweigh it.", "At Y1, Y2, Y3, Y4 and Ag, a coarser mesh of k-points may change the gradient by up to a quarter, or by 0.04 × 10²¹ V/m² where it is small.", "Where the asymmetry is near 1, Vzz's sign and axis say little.", "The remaining notes are on the crystal's structure and ground state.", "The magnetic order is undecided, since a rougher run with opposed spins, which are slight within the atomic spheres, ended near or below parallel spins and wasn't followed up. DFT often gives a metal weak moments that the real one lacks, so this one's may not be real."]}, "run_times": {"this_property": ["Our DFT code, r²SCAN single point with electric field gradients, 2 runs (11 atoms, spin-polarised, 800 eV cutoff): 2.3 min (320 k-points) and 4.9 min (648 k-points) on 16 vCPUs (AMD EPYC).", "Our DFT code, r²SCAN single point (11 atoms, 320 k-points, spin-polarised): 65 s on 16 vCPUs (AMD EPYC).", "Together these used 2.2 vCPU-hours."]}}